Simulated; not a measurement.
{"formula": "HfZr5Ru6", "space_group": "Immm", "property": "relaxed structure and formation energy", "method": {"name": "r²SCAN", "program": "dft", "known_error": "On alloys and other crystals with few anions or none in our tests, it missed measured formation enthalpies by 0.05 eV per atom and volumes by 1.5% on average. Its competing phases and elements may have used any of our builds. Put on one zero, their energies agreed within 0.13 meV per atom in nine of ten, but about one magnetic run in fifty ended in another state."}, "notes": ["A learned potential took the relaxation's first steps, and DFT finished it. No distortion of lower symmetry was looked for, except any that an order of spins or orbitals brings, so the crystal may be unstable against one.", "The values with spin–orbit coupling rest on a further run, with no atom moved. All the others leave it out.", "The hull is built from a list of measured and predicted phases of these elements, in the same method. Most of those were relaxed by a learned potential and then loosely by DFT, which in a few left the potential's cell as it was.", "In our tests the cohesive energies of 22 transition metals missed by 0.4 eV per atom on average, and a compound carries its elements' errors in proportion.", "The states at the Fermi level are averaged over about 0.1 eV.", "A label such as Zr1 counts that element's sites, in the structure's order.", "The formation energy is relative to hcp Hf, ω-Zr (lower in r²SCAN than its usual form) and hcp Ru.", "Our list of phases has no other structure of this formula, so none was compared."], "values": {"formation_energy_eV_per_atom": -0.743, "energy_above_hull_meV_per_atom": 1, "cohesive_energy_eV_per_atom": 6.79, "band_gap_eV": 0.0, "states_at_fermi_level_per_eV_per_atom": 0.22, "unenhanced_sommerfeld_coefficient_mJ_per_K2_per_mol_of_atoms": 0.52, "density_g_per_cm3": 9.96, "volume_Å3_per_atom": 17.24, "magnetic_order": "none", "formation_energy_with_spin_orbit_eV_per_atom": -0.745, "band_gap_with_spin_orbit_eV": 0.0, "states_at_fermi_level_with_spin_orbit_per_eV_per_atom": 0.22, "dimensions_of_bonding": 3, "is_polar": false, "nearest_neighbours_Å": {"Hf–Ru": 2.81, "Zr–Ru": 2.81}, "neighbours": {"Hf": "8 Ru at 2.81 Å and 6 Zr (4 at 3.25 and 2 at 3.26 Å)", "Zr1": "8 Ru at 2.82 Å, 2 Hf at 3.26 Å and 4 Zr at 3.26 Å", "Zr2": "8 Ru (6 at 2.82 and 2 at 2.83 Å) and 6 Zr at 3.26 Å", "Zr3": "8 Ru (2 at 2.81, 4 at 2.82 and 2 at 2.84 Å), 2 Hf at 3.25 Å and 4 Zr at 3.26 Å", "Ru1": "6 Zr (2 at 2.81, 2 at 2.82 and 2 at 2.83 Å), 2 Hf at 2.81 Å and 6 Ru (1 at 3.24, 4 at 3.25 and 1 at 3.27 Å)", "Ru2": "1 Hf at 2.81 Å, 7 Zr (6 at 2.82 and 1 at 2.84 Å) and 6 Ru (3 at 3.25 and 3 at 3.26 Å)"}, "lowest_mixture_of_other_formulas": [{"formula": "ZrRu", "space_group": "Pm-3m", "share_of_atoms": 0.667, "formation_energy_eV_per_atom": -0.72, "structure_is_from": "the Materials Project"}, {"formula": "HfZrRu2", "space_group": "Fm-3m", "share_of_atoms": 0.333, "formation_energy_eV_per_atom": -0.79, "structure_is_from": "the Materials Project"}], "energy_above_that_mixture_meV_per_atom": 1}, "structure": {"cell": {"a": 4.602, "b": 6.513, "c": 13.81}, "sites": [["Hf", "2a", 0, 0, 0], ["Zr", "2d", 0.5, 0, 0.5], ["Zr", "4i", 0, 0, 0.3331], ["Zr", "4j", 0.5, 0, 0.1658], ["Ru", "4h", 0, 0.2511, 0.5], ["Ru", "8l", 0, 0.2494, 0.1662]], "relaxed_in": "r²SCAN", "before_relaxation": {"source": "a guess, made by putting other elements into another crystal's structure, and relaxing or resizing it with learned potentials", "space_group": "Immm", "cell": {"a": 4.619, "b": 6.539, "c": 13.86}, "sites": [["Hf", "2a", 0, 0, 0], ["Zr", "2d", 0.5, 0, 0.5], ["Zr", "4i", 0, 0, 0.3331], ["Zr", "4j", 0.5, 0, 0.1659], ["Ru", "4h", 0, 0.2507, 0.5], ["Ru", "8l", 0, 0.2497, 0.1663]]}}, "notes_on_the_results": {"notes": ["The relaxed crystal is itself among the listed phases, one built by analogy with a form of MgZr₅Ru₆.", "No lower state came from starting with parallel spins."]}, "run_times": {"relaxation_and_ground_state": ["The learned potential PET-MAD, first guess at the structure, which DFT may not use (12 atoms): 17 s on 4 vCPUs (Intel Xeon).", "r²SCAN single point, 4 runs (12 atoms): from 9 s (160 k-points, light settings) to 37 s (160 k-points, spin-polarised, light settings) on 4 vCPUs, summing to 89 s.", "r²SCAN single point (12 atoms, 480 k-points): 23 s on 16 vCPUs (Intel Xeon).", "r²SCAN relaxation (12 atoms, 200 k-points, 5 steps): 9 s on 16 vCPUs (AMD EPYC).", "r²SCAN single point with band energies (12 atoms, 240 k-points, bands at 175 k-points): 24 s on 16 vCPUs (Intel Xeon).", "r²SCAN single point with density of states (12 atoms, 135 k-points, 1,080-point k-mesh for the density of states): 21 s on 16 vCPUs (Intel Xeon).", "r²SCAN+SOC single point with density of states (12 atoms, 135 k-points, 1,080-point k-mesh for the density of states): 2.1 min on 16 vCPUs (Intel Xeon).", "Together these used 61 vCPU-minutes."]}}